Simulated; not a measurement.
{"formula": "Ag2HgGeSeS3", "space_group": "Cm", "property": "band gap under pressure", "method": {"name": "r²SCAN, from cells of slightly less and more volume with the shape and atoms relaxed, at 0 K", "program": "dft", "known_error": "In our tests of r²SCAN on nine mostly stiff crystals without moments, the gap's dE/d ln V was on average 1.0 eV from the measured one and its dE/dP 7 meV per GPa, though a soft crystal's error per GPa can be many times that."}, "notes": ["The remaining notes are on the crystal's structure and ground state.", "The ground state's two gaps alone don't show whether spin–orbit coupling has inverted the bands.", "r²SCAN puts Cu's and Ag's filled d levels too high, so such a compound's gap is typically 0.6 to 1.1 eV too narrow, and can close."], "caution": "Some of these results are doubtful; see the notes after them.", "values": {"gap_slope_with_pressure_meV_per_GPa": null, "gap_slope_with_log_volume_eV": null, "least_direct_gap_slope_with_log_volume_eV": null, "hydrostatic_bulk_modulus_GPa": 51.7}, "structure": {"cell": {"a": 8.126, "b": 7.98, "c": 7.122, "beta": 124.19}, "sites": [["Ag", "4b", 0, 0.2254, 0], ["Hg", "2a", 0.4699, 0, 0.4894], ["Ge", "2a", 0.9721, 0, 0.4809], ["Se", "2a", 0.3249, 0, 0.7403], ["S", "2a", 0.858, 0, 0.7019], ["S", "4b", 0.3693, 0.2762, 0.2513]], "relaxed_in": "r²SCAN", "starting_structure": "a calculated one from the Open Quantum Materials Database"}, "ground_state": {"method": "r²SCAN", "program": "dft", "energy_above_hull_meV_per_atom": 13, "band_gap_eV": 0.42, "band_gap_with_spin_orbit_eV": 0.42, "magnetic_order": "none"}, "notes_on_the_results": {"notes": ["With 2% less and more volume (steps of 0.02 in ln V), and the shape and atoms relaxed, the pressure changes by +1.04 and −1.03 GPa, which is a bulk modulus of 51.7 GPa. Each 1% of volume changes a by 0.24%, b by 0.44% and c by 0.34%, and the angles too.", "The r²SCAN gap changes by +62 meV when squeezed and by −47 meV when stretched. Those make no single slope. The squeezed side alone gives a dE/d ln V of −3.12 eV and the stretched side −2.36, and neither counts as a result.", "The least direct gap changes by +62 meV when squeezed and by −47 meV when stretched. Those make no single slope. The squeezed side alone gives a dE/d ln V of −3.12 eV and the stretched side −2.36, and neither counts as a result.", "Spin–orbit coupling may invert the bands, and these values, which leave it out, could then be far off."]}, "run_times": {"this_property": ["r²SCAN relaxation in a fixed cell, 9 runs (8 atoms, 200 k-points): from 13 s (2 steps) to 83 s (7 steps) on 16 vCPUs, summing to 6.6 min.", "r²SCAN single point with band energies, 3 runs (8 atoms, 128 k-points, bands at 59 k-points): 16 to 17 s each on 4 vCPUs (AMD EPYC), summing to 49 s.", "Together these used 1.8 vCPU-hours."]}}